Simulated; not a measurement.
{"formula": "ErHg3", "space_group": "P6_3/mmc", "property": "surface energy and work function", "of": {"face": "(1 0 -1 0)", "termination": "2 Hg, with ErHg at 0.95 Å beneath it as cut"}, "method": {"name": "r²SCAN on a slab", "program": "our DFT code", "known_error": "In our r²SCAN tests, work functions were 0.2 eV too low on average and up to 0.7 (37 faces of 16 crystals), and five elements' mean surface energies within 21% of measurement; compounds' are untested."}, "notes": ["The surface stress is rough: in our test on one face of a metal, it went from 0.8 to 1.9 N/m with the mesh and the thickness.", "The cut breaks 24.8 Hg–Hg (3.10 to 3.28 Å) and 12.4 Er–Hg (3.28 Å) bonds per nm², for the two new faces together.", "The slab is bare and stoichiometric. A learned potential (PET-OMat) chose its cut and starting positions, from which r²SCAN relaxed it. A reconstruction may have been missed, and no other thickness was tried.", "The values leave out spin–orbit coupling.", "The remaining notes are on the crystal's structure and ground state.", "Er is calculated as trivalent, with its 4f electrons held in the core, so their moment and levels are left out. Its PAW file is pslibrary's, regenerated with an added f projector that was set by agreement with VASP.", "The ground state's values with spin–orbit coupling are our DFT code's without it, plus the changes that VASP finds in r²SCAN, since our DFT code can't add it with our PAW files that hold 4f electrons in the core."], "caution": "The crystal's structure or ground state is in some doubt; see the notes after the results.", "values": {"surface_energy_J_per_m2": 0.62, "work_function_eV": 4.11, "tensile_surface_stress_averaged_over_directions_N_per_m": 1.3, "outer_atoms_move_out_from_slab_middle_A": {"Hg": -0.03}}, "structure": {"cell": {"a": 6.55, "c": 4.917}, "sites": [["Er", "2c", "1/3", "2/3", 0.25], ["Hg", "6h", 0.8331, 0.6662, 0.25]], "relaxed_in": "r²SCAN", "starting_structure": "a calculated one from the Materials Project", "slab": {"atoms": 24, "thickness_A": 17.0, "surface_cell": {"a": 4.92, "b": 6.55, "gamma": 90.0}}}, "ground_state": {"method": "r²SCAN", "program": "our DFT code", "energy_above_hull_meV_per_atom": 0, "magnetic_order_without_4f_moments": "none"}, "notes_on_the_results": {"notes": ["The remaining notes are on the crystal's structure and ground state.", "Learned potentials relaxed some other structures of this formula and put them higher, and DFT didn't calculate them, so one may still be lower."]}, "run_times": {"this_property": ["The learned potential PET-OMat, first guess at the structure, which DFT may not use (8 atoms): 10 s on 4 vCPUs (Intel Xeon).", "The learned potential PET-OMat, screening and relaxations of candidate slabs, 3 runs (at most 112 atoms): from 24 s (1 face) to 2.5 min (12 faces) on 16 vCPUs (Intel Xeon), summing to 3.5 min.", "Our DFT code, r²SCAN relaxation in a fixed cell, 3 runs (24 atoms, cell with vacuum): from 17 s (36 k-points, 4 steps) to 61 s (36 k-points, 6 steps) on 16 vCPUs (AMD EPYC), summing to 2.0 min.", "Our DFT code, r²SCAN single point, 3 runs (24 atoms, cell with vacuum): from 16 s to 81 s (both of those: 81 k-points) on 16 vCPUs, summing to 2.0 min.", "Our DFT code, r²SCAN single point, 3 runs (8 atoms): from 20 s (1,134 k-points) to 67 s (1,188 k-points) on 4 vCPUs (AMD EPYC), summing to 2.3 min.", "Together these used 2.2 vCPU-hours.", "These runs were for 3 cuts of its faces together."]}}